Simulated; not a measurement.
{"formula": "CdZn4Se5", "space_group": "I-4m2", "property": "band gap under pressure", "method": {"name": "r²SCAN, from cells of slightly less and more volume with the shape and atoms relaxed, at 0 K", "program": "dft", "known_error": "In our tests of r²SCAN on nine mostly stiff crystals without moments, the gap's dE/d ln V was on average 1.0 eV from the measured one and its dE/dP 7 meV per GPa, though a soft crystal's error per GPa can be many times that."}, "notes": ["The remaining notes are on the crystal's structure and ground state.", "The gap in r²SCAN is typically 20 to 30% too narrow, by our tests."], "caution": "The crystal's structure or ground state is in some doubt; see the notes after the results.", "structure": {"cell": {"a": 4.058, "c": 28.981}, "sites": [["Cd", "2a", 0, 0, 0], ["Zn", "4e", 0, 0, 0.2019], ["Zn", "4e", 0, 0, 0.3944], ["Se", "2c", 0, 0.5, 0.25], ["Se", "4f", 0, 0.5, 0.0578], ["Se", "4f", 0, 0.5, 0.6538]], "relaxed_in": "r²SCAN", "starting_structure": "a calculated one from the Materials Project"}, "values": {"gap_slope_with_pressure_meV_per_GPa": 57.8, "gap_slope_with_log_volume_eV": -3.6, "least_direct_gap_slope_with_log_volume_eV": -3.6, "hydrostatic_bulk_modulus_GPa": 62.2}, "ground_state": {"method": "r²SCAN", "program": "dft", "energy_above_hull_meV_per_atom": 9, "band_gap_eV": 1.59, "magnetic_order": "none"}, "notes_on_the_results": {"notes": ["With 2% less and more volume (steps of 0.02 in ln V), and the shape and atoms relaxed, the pressure changes by +1.30 and −1.19 GPa, which is a bulk modulus of 62.2 GPa. Each 1% of volume changes a by 0.35% and c by 0.30%.", "The r²SCAN gap changes by +72 meV when squeezed and by −72 meV when stretched, so dE/d ln V is −3.60 eV and dE/dP is 57.8 meV per GPa.", "The gap stays direct, so the least direct gap has nearly the same slope.", "The remaining notes are on the crystal's structure and ground state.", "Learned potentials relaxed some other structures of this formula and put them higher, and DFT didn't calculate them, so one may still be lower."]}, "run_times": {"this_property": ["r²SCAN relaxation in a fixed cell, 5 runs (10 atoms, 243 k-points): from 16 s (1 step) to 30 s (2 steps) on 16 vCPUs, summing to 1.7 min.", "r²SCAN single point with band energies, 3 runs (10 atoms, 49 k-points, bands at 34 k-points): 16 to 17 s each on 4 vCPUs (AMD EPYC), summing to 49 s.", "Together these used 31 vCPU-minutes."]}}